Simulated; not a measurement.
{"step": "CH2OH* → HCHO* + H*", "face": "γ-TiAl(110)", "about": "Part of a network of reactions for the thermal atomic layer deposition of TiAl on itself. The slab was cut from the crystal at rev-vdW-DF2's lattice (a = 2.808, c = 4.064 Å), and is 8.4 Å thick, with its lowest 57% of atoms held and Al outermost. Its indices are those of the usual four-atom cell, whose a is √2 times that one. In rev-vdW-DF2 it had the lowest surface energy, by only 1 to 3%, of 8 endings of 5 low-index faces that aren't polar, each in its smallest cell, at chemical potentials midway between those of the film's equilibria with its two neighbouring solids. In rev-vdW-DF2's tests of this slab with Cl, CO and an adatom, a finer k-mesh than the energies' moved an energy of adsorption by up to 0.02 eV (1.3%), a wider cell (where the site was the same) by 0.02 eV (1.4%), and more held layers by 0.09 eV (6.0%), where the percentages are of those energies' mean size. The film is taken to be this form of the crystal, though it may grow in another, or be amorphous. The clean slab has no moment in rev-vdW-DF2, but r²SCAN+rVV10 has a magnetic state that is 5 meV an atom lower, which isn't used.", "method": "Plane-wave PAW DFT in our DFT code. rev-vdW-DF2 made the structures and vibrations, from starts that learned potentials proposed, and r²SCAN+rVV10, optB88-vdW and RPBE are single points on those structures. optB88-vdW is close kin to rev-vdW-DF2, so their agreement shows little, and RPBE has no dispersion, so it binds large fragments too weakly. A star marks what is adsorbed. Each fragment is alone in its cell on a clean face, where a film that grows is crowded and rough. Energies are electronic, with no zero-point energy unless they say so. The slab is Al48Ti36, with its lowest 48 atoms held, in a cell of 1.37 nm² by 25 Å, with a dipole correction. Its k-mesh is 2×2 shifted for structures and 3×3 for energies, which are extrapolated from a Gaussian smearing of 0.2 eV. Each energy had a search for lower electronic states. rev-vdW-DF2's also tested for a magnet, and the other methods have spin only where it found one. Wavenumbers are with the slab held still, so by the reduced mass the stretch of a bond to one of its atoms is too low, by up to about half where that atom is much the lighter. Reactants and products are each at their lowest found, and apart, from runs that aren't among those timed here. Atoms count as bonded within 1.22 times the sum of their covalent radii plus 0.1 Å, and hollows of different stacking aren't told apart.", "search": "The learned potential PET-MAD began 18 scans and 40 guesses with the bonds half made, and refined the lowest, which it also tried at 24 other places. Another learned potential climbed from 32 copies of the lowest tops. DFT tried 3 of the lowest paths, and a lower one may exist. Moves between sites and conformers are taken to be faster than the step. One calculator jumped between all these structures, which is the likely cause of any warning on its trajectory's energy.", "known_errors": ["Against 15 barriers of small molecules on Ru, Rh, Ir and NiAl, derived from measurements (three are those of functionals that match molecular beams, one of them RPBE), the mean absolute error was 0.41 eV (46% of the mean size) in rev-vdW-DF2, 0.50 (55%) in r²SCAN+rVV10, 0.35 (39%) in optB88-vdW and 0.16 (18%) in RPBE. On average rev-vdW-DF2 put the 7 from the gas 0.56 eV (77%) too low, the 5 splittings on the surface 0.29 eV (31%) too low and the 3 recombinations 0.28 eV (22%) too high. In rev-vdW-DF2, 29 differences between them of over 0.2 eV (0.87 on average) were 58% off, and 86% had the right sign. So rev-vdW-DF2 missed our pass mark (0.2 eV and 25%, with differences under 50% off and 85% right in sign). RPBE met it. Trends between faces are barely tested. No measured case had a halogen, a precursor or a large ligand, or was on Mo or a silicide.", "A random 162 steps were searched again on PET-MAD alone, about three times as hard and from another seed. In rev-vdW-DF2 its top was over 0.1 eV lower (about 14% of a typical barrier) in 24, and that much higher in 11. Only 10 of the lower ones were converged saddles that lead to the products, and those were at most 0.5 eV lower.", "As a test of the program alone, VASP made r²SCAN+rVV10 single points on the same structures for 1099 steps of smaller fragments without spin. Its barriers differed from our DFT code's by a mean 0.004 eV (0.6% of their mean size), and by at most 0.03."], "outcome": "The top is a saddle that was converged on DFT's forces, with a negative curvature along its mode. DFT relaxations from its two sides gave the structures before and after it. Those could stop at 0.05 eV/Å, so either may be a shelf and no true minimum.", "top_above_the_reactants_eV": {"rev-vdW-DF2": 0.51, "r²SCAN+rVV10": 0.61, "optB88-vdW": 0.53, "RPBE": 0.71, "range": "0.20 eV, 34% of their mean size (0.10 eV without RPBE)"}, "reaction_energy_eV": {"rev-vdW-DF2": -1.47, "r²SCAN+rVV10": -1.46, "optB88-vdW": -1.53, "RPBE": -0.93, "range": "0.60 eV, 45% of their mean size (0.07 eV without RPBE)", "signs": "agree"}, "rates": {"about": "By transition-state theory, at kT/h over the highest in free energy of the top and the two sides, with no tunnelling, diffusion or count of equivalent paths. Where two fragments meet, a constant is per site, and is to be multiplied by both coverages. The adsorbate's atoms vibrate harmonically on a rigid slab, with imaginary modes and those under 50 cm⁻¹ raised to that, which understates the entropy of what is loosely bound.", "°C": [200, 300, 400], "forward": {"rev-vdW-DF2_zero_point_change_to_the_top_eV": -0.2, "rev-vdW-DF2_prefactor_over_the_top_at_300_°C_per_s": "2.9e+12", "log10_rate_constant_per_s": {"rev-vdW-DF2": [9.1, 9.7, 10.1], "r²SCAN+rVV10": [8.0, 8.8, 9.4], "optB88-vdW": [8.9, 9.6, 10.0], "RPBE": [6.9, 7.9, 8.6], "range": [2.2, 1.8, 1.5], "range_without_RPBE": [1.1, 0.9, 0.7]}}, "backward": {"rev-vdW-DF2_zero_point_change_to_the_top_eV": -0.09, "rev-vdW-DF2_prefactor_over_the_top_at_300_°C_per_s": "2.6e+13", "log10_rate_constant_per_s": {"rev-vdW-DF2": [-6.9, -3.2, -0.7], "r²SCAN+rVV10": [-7.9, -4.1, -1.4], "optB88-vdW": [-7.6, -3.9, -1.2], "RPBE": [-3.2, -0.2, 1.9], "range": [4.7, 3.9, 3.3], "range_without_RPBE": [1.0, 0.9, 0.7]}}}, "in_rev-vdW-DF2": {"apart": {"CH2OH*": "C to 1 Al; O to 1 Al", "HCHO*": "C to 1 Al; O to 1 Al and 2 Ti", "H*": "H to 1 Al and 2 Ti"}, "along_the_path": {"before": {"eV_against_the_top_on_the_structures_mesh": -0.51, "parting_O4–H5_Å": 0.98, "bonded": "C to 1 Al; O to 1 Al"}, "top": {"eV_against_the_top_on_the_structures_mesh": 0.0, "parting_O4–H5_Å": 1.32, "bonded": "C to 1 Al; O to 1 Al"}, "after": {"eV_against_the_top_on_the_structures_mesh": -1.12, "parting_O4–H5_Å": 2.81, "bonded": "C to 1 Al; O to 1 Al; H to 1 Al and 2 Ti"}}, "at_the_top": {"bonds_to_the_slab_Å": {"C1–Al(s)": [2.04], "O4–Al(s)": [1.84]}, "own_bonds_Å": {"C1–H2": 1.1, "C1–H3": 1.1, "C1–O4": 1.49}, "bader_charge_e": -1.54, "bader_charges_e": {"C1": -0.25, "H2": 0.01, "H3": 0.01, "O4": -1.22, "H5": -0.09}, "work_function_eV": {"clean": 4.29, "with_it": 4.28}, "largest_move_of_a_slab_atom_Å": 0.24, "wavenumbers_cm-1": "1317i 120 174 222 441 469 580 765 816 926 1152 1167 1386 2920 2978", "structure_Å": "C1 0.00 0.00 1.79; H2 0.94 0.44 2.15; H3 -0.68 -0.09 2.65; O4 0.31 -1.39 1.36; H5 1.38 -1.58 0.61; Al(s) -0.76 0.99 0.17; Al(s) -0.86 -2.01 0.09"}}, "run_times": ["a search for a fragment's poses with the learned potential PET-MAD (89 atoms): 320 s on 16 vCPUs (Intel Xeon).", "a search for a step's saddles with the learned potential PET-MAD (89 atoms): 1,164 s on 16 vCPUs (Intel Xeon).", "rev-vdW-DF2 search for a saddle and its ends in our DFT code, with the learned potential PET-MAD choosing the steps, 2 runs (89 atoms): 605 to 758 s each on 16 vCPUs (Intel Xeon).", "rev-vdW-DF2 relaxation of a slab in our DFT code (84 atoms): 24 s on 16 vCPUs (AMD EPYC).", "rev-vdW-DF2 single point on a slab in our DFT code, with a search for lower electronic states, 3 runs (84 to 89 atoms): 22 to 435 s each on 16 vCPUs (AMD EPYC, Intel Xeon).", "r²SCAN+rVV10 single point on a slab in our DFT code, with a search for lower electronic states, 2 runs (84 to 89 atoms): 85 to 195 s each on 16 vCPUs (AMD EPYC).", "optB88-vdW single point on a slab in our DFT code, with a search for lower electronic states, 2 runs (84 to 89 atoms): 35 to 76 s each on 16 vCPUs (AMD EPYC).", "RPBE single point on a slab in our DFT code, with a search for lower electronic states, 2 runs (84 to 89 atoms): 26 to 46 s each on 16 vCPUs (AMD EPYC).", "searches for saddles and their ends with a learned potential, and not DFT (89 atoms): 25 s on one shared H100.", "rev-vdW-DF2 force constants of an adsorbate by finite differences in our DFT code (89 atoms): 386 s on 16 vCPUs (AMD EPYC)."]}